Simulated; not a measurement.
{"conductor": "Ag (fcc)", "space_group": "Fm-3m (225)", "shape": "a free-standing wire along [110]", "atoms_in_the_bare_cut's_repeat": "Ag3", "nominal_diameter_nm_at_r²SCAN's_lattice": 0.48, "series": ["The wires of Ag (fcc) along [110]"], "about": "The ballistic conductance counts the channels that are open along the current, with the atoms at rest. It's the most that this perfect periodic structure could pass, with ideal contacts, and isn't a resistivity: a real line conducts far less once it's longer than a mean free path, and roughness can scatter its surface's states most.", "method": "Plane-wave PAW DFT in VASP, in r²SCAN, PBEsol, RPBE and PBEsol+SOC, at 450 eV, with the datasets Ag, about 11 Å of vacuum and no dipole correction. The structure is r²SCAN's, and in PBEsol and RPBE it's scaled evenly to that method's own bulk volume, without being relaxed again. PBEsol+SOC adds spin–orbit coupling to PBEsol's converged potential, without further self-consistency. The self-consistent run, which gives the work function, has a Gaussian smearing of 0.06 eV, and k-points that span 60 Å or more. In its fixed potential we took the bands and their slopes at 103 k-points in r²SCAN, on a mesh that is 10 times as fine near the Fermi level. Our own script then continued each level linearly across its cell of that mesh, found the chemical potential at 300 K, and averaged the number of open channels over the electrons' energies. The bulk's values are calculated likewise, along the same direction. The nominal diameter and cross-section are those of a cylinder that holds the conductor's atoms at the bulk's mean volume for an atom. The excess energy is at 0 K, over as much of the bulk crystal as its atoms make. 1 fΩ m² is 10⁻¹⁵ Ω m², and one quantum is 77.5 µS.", "structure_found_by": "Of the round cuts of about this diameter through the crystal, we took the one that breaks the fewest bonds for its girth, by a count of bonds and not by DFT. It keeps r²SCAN's bulk lattice along its axis, in the shortest repeat. PBEsol relaxed all its atoms, both as cut and from a shaken start with no symmetry. The shaken one ended no lower, to within 4 meV, so r²SCAN then relaxed the other. Longer repeats and other packings weren't searched, so it needn't be the lowest form, and a real wire might reconstruct or break up. r²SCAN's relaxation has 0.1 eV of smearing, and k-points that span 40 Å or more. With those it also tried a start with parallel moments and one with mixed signs. No moment of 0.1 μB stayed that lowers the cell by 3 meV, so the final runs start with no spin. r²SCAN was also searched again with its final run's settings, from parallel and mixed moments, and the lowest settled state is taken if it's over 3 meV lower, in that method alone and with no further relaxation. A gain of under 30 meV must also pass 3 meV on denser k-points. We also relaxed it once more from the start that gave r²SCAN's second state, but that didn't end clearly lower, so it isn't used.", "tests": "Our sums gave free electrons' exact conductance within 1% in one, two and three dimensions, but they can miscount at a node or a small gap, usually upwards, unless the mesh there is very fine. Several metals' bulk conductances are within about 1% of those that a second code, our DFT code, gave by another method, and CoSi's and CuAl2's within 3%. A finer mesh moved most tested bulks' by at most about 1%. In six wires, of Cu, Ru, Mo, NiAl, CoSi and NbAs, a cutoff of 600 eV, 5 Å more vacuum or denser k-points in the self-consistent run moved r²SCAN's conductance by at most 1.3%, its excess energy by 0.2% and its work function by 0.09 eV (2%). Two other settings matter more. ", "lab_check": "The conductance hasn't been checked against measurements. The work functions missed our check, on 24 clean faces of ten elements, in films of 1.5 nm or more, against Derry, Kern and Worth's recommended values (as arXiv:1902.07811 quotes them). On average r²SCAN's were 0.28 eV (5.9%) off, PBEsol's 0.20 eV (4.2%) and RPBE's 0.41 eV (8.7%), mostly too low, where our mark was 5%. Their changes between faces were 38 to 43% off, against a mark of 35%, though about 89% had the right sign.", "doubts": ["Some of these results are doubtful; see the notes after them."], "results": {"r²SCAN": {"ballistic_conductance_along": {"[110]": {"in_quanta_of_2e2_over_h": 3.0, "per_area_of_the_cross_section_per_fOhm_m2": 1.3, "the_bulk's_per_fOhm_m2": 0.907, "over_the_bulk's": 1.43, "quanta_with_the_chemical_potential_shifted_by_eV": {"-0.2": 2.91, "-0.1": 2.99, "+0.1": 3.0, "+0.2": 3.01}, "conductivity_over_the_bulk's_if_all_states_had_one_lifetime": 1.1}}, "density_of_states_at_the_chemical_potential_per_eV_and_atom_of_the_conductor": 0.536, "the_bulk's_density_of_states": 0.258, "work_function_eV": 4.44, "excess_energy_eV_per_atom": 1.098, "excess_energy_per_nominal_surface_J_m2": 1.21, "another_state_of_the_spins": {"from": "larger starting moments", "moments_muB": {"least": 0.03, "most": 0.03, "sum": 0.09}, "check": "With k-points that span 150 Å, starting from larger moments lowered the cell by -0.02 meV at best, perhaps in another state. That is under 3 meV, so the relaxation's own state is kept.", "conductance_per_area_per_fOhm_m2": {"[110]": 1.3}}}, "PBEsol": {"lengths_scaled_by": 0.9872, "ballistic_conductance_along": {"[110]": {"in_quanta_of_2e2_over_h": 3.0, "per_area_of_the_cross_section_per_fOhm_m2": 1.33, "the_bulk's_per_fOhm_m2": 0.925, "over_the_bulk's": 1.44, "quanta_with_the_chemical_potential_shifted_by_eV": {"-0.2": 2.94, "-0.1": 3.0, "+0.1": 3.0, "+0.2": 3.0}, "conductivity_over_the_bulk's_if_all_states_had_one_lifetime": 1.13}}, "density_of_states_at_the_chemical_potential_per_eV_and_atom_of_the_conductor": 0.54, "the_bulk's_density_of_states": 0.262, "work_function_eV": 4.57, "excess_energy_eV_per_atom": 1.152, "excess_energy_per_nominal_surface_J_m2": 1.31}, "RPBE": {"lengths_scaled_by": 1.0253, "ballistic_conductance_along": {"[110]": {"in_quanta_of_2e2_over_h": 3.0, "per_area_of_the_cross_section_per_fOhm_m2": 1.24, "the_bulk's_per_fOhm_m2": 0.867, "over_the_bulk's": 1.43, "quanta_with_the_chemical_potential_shifted_by_eV": {"-0.2": 2.76, "-0.1": 2.99, "+0.1": 3.0, "+0.2": 3.0}, "conductivity_over_the_bulk's_if_all_states_had_one_lifetime": 1.08}}, "density_of_states_at_the_chemical_potential_per_eV_and_atom_of_the_conductor": 0.603, "the_bulk's_density_of_states": 0.284, "work_function_eV": 4.28, "excess_energy_eV_per_atom": 0.709, "excess_energy_per_nominal_surface_J_m2": 0.75}, "PBEsol+SOC": {"lengths_scaled_by": 0.9872, "ballistic_conductance_along": {"[110]": {"in_quanta_of_2e2_over_h": 3.0, "per_area_of_the_cross_section_per_fOhm_m2": 1.33, "the_bulk's_per_fOhm_m2": 0.925, "over_the_bulk's": 1.44, "quanta_with_the_chemical_potential_shifted_by_eV": {"-0.2": 2.93, "-0.1": 2.99, "+0.1": 3.0, "+0.2": 3.0}, "conductivity_over_the_bulk's_if_all_states_had_one_lifetime": 1.13}}, "density_of_states_at_the_chemical_potential_per_eV_and_atom_of_the_conductor": 0.542, "the_bulk's_density_of_states": 0.263}}, "agreement_on_the_conductance_per_area": {"[110]": {"range_across_methods_as_percent_of_their_mean": 7, "it_is": "above the bulk's in every method"}}, "inside_the_wire": {"about": "In r²SCAN. The shares of the conductance along [110] weigh each state by its projections on the atoms' spheres, which favour d orbitals.", "a_bond_joins_atoms_of_the_ideal_cut_within_A": 3.48, "percent_of_the_bulk's_bonds_lost": 56, "mean_change_in_a_bond's_length_percent": -2.6, "widest_distance_across_between_nuclei_A": 2.9, "percent_of_atoms_that_lost_a_bond": 100, "percent_of_the_conductance_on_those": 100}, "structure_in_r²SCAN": {"repeat_A": [[2.9027, 0.0, 0.0]], "currents'_directions": {"[110]": [1.0, 0.0, 0.0]}, "atoms_A": [["Ag", 0.0, 2.536, 5.431], ["Ag", 1.451, 4.884, 5.338], ["Ag", 1.451, 3.23, 7.678]]}, "notes_on_the_results": {"doubts": ["In r²SCAN two starts ended in different states of the spins. "]}, "run_times": ["r²SCAN relaxation of a bulk crystal, in VASP (1 atoms): 16 s on 16 vCPUs (Intel Xeon).", "r²SCAN bands of a bulk crystal, in VASP (1 atoms): 154 s on 16 vCPUs (AMD EPYC).", "PBEsol relaxation of a bulk crystal, in VASP, 2 runs (1 atoms): 5 to 8 s each on 16 vCPUs (Intel Xeon).", "PBEsol bands of a bulk crystal, in VASP (1 atoms): 69 s on 16 vCPUs (AMD EPYC).", "RPBE relaxation of a bulk crystal, in VASP, 2 runs (1 atoms): 6 to 12 s each on 16 vCPUs (Intel Xeon).", "RPBE bands of a bulk crystal, in VASP (1 atoms): 113 s on 16 vCPUs (Intel Xeon).", "PBEsol bands with spin–orbit coupling of a bulk crystal, in VASP (1 atoms): 325 s on 16 vCPUs (Intel Xeon).", "PBEsol relaxation of a wire, in VASP, 2 runs (3 atoms): 14 to 19 s each on 16 vCPUs (Intel Xeon).", "r²SCAN relaxation of a wire, in VASP (3 atoms): 52 s on 16 vCPUs (Intel Xeon).", "r²SCAN single point of a wire, in VASP, 7 runs (3 atoms): 36 to 271 s each on 16 vCPUs (AMD EPYC, Intel Xeon).", "r²SCAN bands of a wire, in VASP, 2 runs (3 atoms): 204 to 354 s each on 16 vCPUs (AMD EPYC).", "r²SCAN single point of a bulk crystal, in VASP (1 atoms): 159 s on 16 vCPUs (AMD EPYC).", "PBEsol bands of a wire, in VASP (3 atoms): 82 s on 16 vCPUs (AMD EPYC).", "PBEsol single point of a bulk crystal, in VASP (1 atoms): 32 s on 16 vCPUs (AMD EPYC).", "RPBE bands of a wire, in VASP (3 atoms): 90 s on 16 vCPUs (AMD EPYC).", "RPBE single point of a bulk crystal, in VASP (1 atoms): 54 s on 16 vCPUs (Intel Xeon).", "PBEsol bands with spin–orbit coupling of a wire, in VASP (3 atoms): 377 s on 16 vCPUs (Intel Xeon).", "r²SCAN relaxation and then bands of a wire, in VASP (3 atoms): 989 s on 16 vCPUs (Intel Xeon)."]}